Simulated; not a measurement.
{"formula": "C30H22", "space_group": "P-1", "property": "refractive index and optical absorption", "method": {"name": "r²SCAN+rVV10 by independent particles, moved to HSE06's gap, without excitons, local fields, phonons or spin–orbit coupling", "program": "dft", "known_error": "In our tests on three crystals of molecules or rare-gas atoms the refractive index was 6 to 9% too high, partly because their relaxed cells are denser than the measured ones."}, "notes": ["Local fields, which are strong in a molecule or a molecular ion, would lower the index most along its bonds, and can halve the birefringence.", "The onsets rest on HSE06's gap, which is too narrow in such crystals, and leave out excitons, which lower a real edge and so take back much of that error, or reverse it. In our two tests, that gap lay 0.3 and 0.4 eV above the measured edge of absorption.", "Coordinates of k are in the reciprocal axes of the conventional cell.", "The remaining notes are on the crystal's structure and ground state.", "In a crystal of molecules, the gap in r²SCAN+rVV10 was typically 35 to 45% narrower than by G₀W₀ in our tests."], "structure": {"cell": {"a": 5.728, "b": 7.263, "c": 11.744, "alpha": 83.53, "beta": 89.46, "gamma": 82.98}, "sites": [["C", "2i", 0.0044, 0.1117, 0.2563], ["C", "2i", 0.0212, 0.7486, 0.9756], ["C", "2i", 0.0087, 0.0463, 0.3805], ["C", "2i", 0.1632, 0.8656, 0.5526], ["C", "2i", 0.1708, 0.2752, 0.0904], ["C", "2i", 0.1778, 0.9067, 0.4338], ["C", "2i", 0.1882, 0.9114, 0.8106], ["C", "2i", 0.2001, 0.8431, 0.9261], ["C", "2i", 0.1847, 0.2051, 0.2055], ["C", "2i", 0.2464, 0.371, 0.6356], ["C", "2i", 0.2927, 0.4218, 0.7431], ["C", "2i", 0.3158, 0.7425, 0.2636], ["C", "2i", 0.3609, 0.7969, 0.3713], ["C", "2i", 0.4173, 0.2633, 0.5791], ["C", "2i", 0.487, 0.6349, 0.2073], ["H", "2i", 0.0285, 0.6948, 0.0655], ["H", "2i", 0.0753, 0.4143, 0.596], ["H", "2i", 0.144, 0.7832, 0.2249], ["H", "2i", 0.1597, 0.5064, 0.7871], ["H", "2i", 0.2858, 0.754, 0.5951], ["H", "2i", 0.3099, 0.3494, 0.0519], ["H", "2i", 0.3263, 0.9872, 0.772], ["H", "2i", 0.3472, 0.8669, 0.9777], ["H", "2i", 0.3335, 0.2261, 0.257], ["H", "2i", 0.376, 0.222, 0.4964], ["H", "2i", 0.4472, 0.5937, 0.1244]], "relaxed_in": "r²SCAN+rVV10", "starting_structure": "a measured one from the Crystallography Open Database"}, "values": {"refractive_index_at_long_wavelengths": 1.88, "electronic_permittivity": 3.55, "refractive_index_at_589_nm": 1.96, "refractive_index_at_589_nm_by_polarisation": {"at 19° from b": 1.72, "at 43° from a": 2.03, "at 37° from c": 2.11}, "birefringence_at_long_wavelengths": 0.315, "birefringence_at_589_nm": 0.385, "abbe_number": 14, "onset_of_direct_absorption_at_1_per_μm_eV": 3.9, "onset_above_band_gap_eV": 0.08, "onset_of_direct_absorption_at_10_per_μm_eV": 3.9, "direct_absorption_at_589_nm_per_μm": 0, "efficiency_of_an_ideal_solar_cell_0.5_μm_thick_by_direct_absorption_percent": 0.1}, "ground_state": {"method": "r²SCAN+rVV10", "program": "dft", "energy_above_hull_meV_per_atom": 156, "magnetic_order": "none"}, "notes_on_the_results": {"notes": ["Every transition is moved up by 0.64 eV, which makes the least direct gap 3.90 eV, as in HSE06. The band gap in HSE06 is 3.82 eV, and without phonons nothing is absorbed between the two.", "The transition across r²SCAN+rVV10's least direct gap, at the zone-boundary point k = (0.5, 0, 0), is allowed: its Kane energy 2|p|²/m is 1.81 eV, as a mean over polarisations.", "Some polarisation reaches 1 per μm at 3.90 eV, and at 4.43 eV all of them do, a spread of 0.53 eV. The first polarisation lies at 44° from a and the last at 35° from b, 86° apart. In between, the strongest absorption falls back to 0.00 per μm, at 4.20 eV.", "Up to 11 eV, the mean ε₂, smoothed by 0.1 eV, has peaks of 5.1 at 4.0 eV, 2.7 at 4.5 eV, 5.5 at 5.9 eV and 0.96 at 7.8 eV."]}, "run_times": {"this_property": ["HSE06 single point with band energies (52 atoms, 18 k-points, bands at 6 k-points): 59 s on 16 vCPUs (Intel Xeon).", "r²SCAN+rVV10 single point with independent-particle optics (52 atoms, 40 k-points, 20-point k-mesh for the optics, 192 bands, k·p interpolation between the k-points): 37 s on 16 vCPUs (Intel Xeon).", "r²SCAN+rVV10 single point with independent-particle optics (52 atoms, 40 k-points, 1 k-point for the optics, 72 empty bands): 20 s on 16 vCPUs (Intel Xeon).", "Together these used 31 vCPU-minutes."]}}